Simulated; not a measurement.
{"formula": "VPd2Pt4", "space_group": "C2/m", "property": "Bader charges", "method": {"name": "r²SCAN, with Bader's analysis of the density", "program": "our DFT code", "known_error": "In our tests on over 100 crystals, our DFT code's and VASP's mean charges of an element differed by 0.01 e in the median, and by about 0.3 e at most, in perchlorates, where our DFT code's match a calculation with all the electrons."}, "notes": ["Sites are numbered by element in the order of the structure's list, and are given only where an element's atoms differ by 0.05 e or more.", "A Bader charge is not an oxidation state: in a salt it's usually smaller, and in an alloy it also counts how the atoms share the space.", "Our own script averages the atoms' charges, and gives any maximum of the density on a bond between two like atoms of a non-metal or metalloid to those atoms.", "Electrons between the atoms, as in an electride, count as an atom's unless the density has a maximum there.", "The values leave out spin–orbit coupling.", "The remaining notes are on the crystal's structure and ground state.", "r²SCAN can give a metal moments that are too large, or that the real one lacks, and can choose the wrong order."], "caution": "The crystal's structure or ground state is in some doubt; see the notes after the results.", "values": {"mean_charges_e": {"V": 1.39, "Pd": -0.15, "Pt": -0.27}, "charges_of_unlike_sites_e": {"Pt1": -0.2, "Pt2": -0.35}, "mean_basin_volumes_Å3": {"V": 9.4, "Pd": 14.6, "Pt": 16.4}}, "structure": {"cell": {"a": 8.712, "b": 3.898, "c": 6.191, "beta": 98.52}, "sites": [["V", "2a", 0, 0, 0], ["Pd", "4i", 0.2862, 0, 0.8641], ["Pt", "4i", 0.1442, 0, 0.4216], ["Pt", "4i", 0.433, 0, 0.28]], "relaxed_in": "r²SCAN", "starting_structure": "a calculated one from the Alexandria database"}, "ground_state": {"method": "r²SCAN", "program": "our DFT code", "energy_above_hull_meV_per_atom": 56, "magnetic_order": "ferromagnetic", "kind_of_order_is_decided_in_this_method": false}, "notes_on_the_results": {"notes": ["The remaining notes are on the crystal's structure and ground state.", "The magnetic order is undecided, since the lowest states are too close to rank with confidence."]}, "run_times": {"this_property": ["Our DFT code, r²SCAN single point with Bader charges, 2 runs (7 atoms, 1,536 k-points, spin-polarised): 1.7 to 2.7 min each on 16 vCPUs (AMD EPYC)."]}}